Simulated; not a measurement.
{"formula": "SrLaMgTaO6", "space_group": "Pc", "property": "surface energy and band edges", "of": {"face": "(1 0 -1)", "terminations": ["O, with O at 0.09 Å and O at 0.77 Å beneath it as cut", "2 O, with O at 0.90 Å beneath it as cut"]}, "method": {"name": "r²SCAN on a slab", "program": "dft"}, "notes": ["Those differ slightly, which adds to the error of any difference between the runs, and can by itself fail a check.", "The slab's two sides differ, so its energy and stress are their means, and any pair of numbers is in the order of the terminations.", "The slab is bare and stoichiometric. A learned potential (PET-OMat) chose its cut.", "The values leave out spin–orbit coupling.", "The remaining notes are on the crystal's structure and ground state.", "In a wide-gap oxide of Ti, V, Nb, Ta, Mo or W, the gap in r²SCAN is typically 0 to 15% below the measured edge of absorption, by our tests."], "caution": "Some of these results are doubtful; see the notes after them.", "values": {"mean_surface_energy_J_per_m2": null, "ionisation_energy_eV": null, "electron_affinity_eV": null}, "structure": {"cell": {"a": 5.629, "b": 5.666, "c": 9.751, "beta": 125.24}, "sites": [["Sr", "2a", 0, 0.2248, 0], ["La", "2a", 0.4856, 0.2854, 0.4982], ["Mg", "2a", 0.2448, 0.248, 0.7501], ["Ta", "2a", 0.7448, 0.247, 0.2497], ["O", "2a", 0.0004, 0.4804, 0.7882], ["O", "2a", 0.068, 0.0427, 0.2914], ["O", "2a", 0.4407, 0.4652, 0.2169], ["O", "2a", 0.5013, 0.0345, 0.7092], ["O", "2a", 0.5651, 0.2691, 0.0067], ["O", "2a", 0.9074, 0.2355, 0.4943]], "relaxed_in": "r²SCAN", "starting_structure": "a calculated one from the Materials Project", "slab": {"atoms": 60, "thickness_A": 16.9, "surface_cell": {"a": 5.67, "b": 7.96, "gamma": 90.0}}}, "ground_state": {"method": "r²SCAN", "program": "dft", "energy_above_hull_meV_per_atom": 0, "magnetic_order": "none"}, "notes_on_the_results": {"notes": ["As cut, the slab has an electric field inside, from a polar cut or from charge that passes between its sides, and it wasn't relaxed. Another termination of this face needn't have one. Such a field tilts a slab's levels, and makes its energy depend on its thickness. So its figures are unreliable, and none is given as a value.", "The cut breaks 6.6 La–O (2.41 to 2.69 Å), 6.6 Sr–O (2.50 to 2.76 Å), 4.4 Mg–O (2.09 Å) and 4.4 Ta–O (1.98 to 1.99 Å) bonds per nm², besides 2.2 La–O (3.25 Å) and 2.2 Sr–O (3.15 Å) contacts, for the two new faces together."], "on_the_method": {"known_error": "None applies, since it gives no value."}}, "run_times": {"this_property": ["The learned potential PET-OMat, first guess at the structure, which DFT may not use (20 atoms): 13 s on 4 vCPUs (Intel Xeon).", "The learned potential PET-OMat, screening and relaxations of candidate slabs, 4 runs (at most 128 atoms): from 1.8 min (1 face) to 13 min (14 faces) on 16 vCPUs (AMD EPYC), summing to 24 min.", "r²SCAN relaxation in a fixed cell, 2 runs (40 atoms, 9 k-points, cell with vacuum, 7 steps): 84 s to 1.7 min each on 4 vCPUs.", "r²SCAN single point, 5 runs: from 17 s (20 atoms, 60 k-points) to 96 s (40 atoms, 12 k-points, cell with vacuum) on 4 vCPUs (Intel Xeon), summing to 3.8 min.", "r²SCAN relaxation in a fixed cell, 4 runs (9 k-points, cell with vacuum): from 32 s (60 atoms, 6 steps) to 54 s (60 atoms, 8 steps) on 16 vCPUs (AMD EPYC), summing to 2.6 min.", "r²SCAN single point, 13 runs: from 12 s (40 atoms, 6 k-points, cell with vacuum) to 6.3 min (100 atoms, 60 k-points, cell with vacuum) on 16 vCPUs, summing to 17 min.", "r²SCAN single point, 3 runs: from 22 s (20 atoms, 4×4×4 k-mesh) to 32 s (40 atoms, 6 k-points, cell with vacuum) on 4 vCPUs (AMD EPYC), summing to 85 s.", "r²SCAN single point with band energies, 3 runs (60 atoms, 12 k-points, bands at 29 k-points, cell with vacuum): 69 to 83 s each on 16 vCPUs (AMD EPYC), summing to 3.9 min.", "r²SCAN single point with band energies, 2 runs (20 atoms, bands at 1 k-point): 12 s (24 k-points) and 15 s (36 k-points) on 4 vCPUs (AMD EPYC).", "HSE06 single point with band energies (20 atoms, 24 k-points, bands at 2 k-points): 25 s on 16 vCPUs (AMD EPYC).", "HSE06 single point, 3 runs (40 atoms, 6 k-points, cell with vacuum): 34 to 69 s each on 16 vCPUs (AMD EPYC), summing to 2.9 min.", "r²SCAN single point, 2 runs (60 atoms, cell with vacuum): 2.2 min (16 k-points) and 11 min (100 k-points) on 16 vCPUs (AMD EPYC).", "Together these used 18 vCPU-hours.", "These runs were for 6 cuts of its faces together."]}}